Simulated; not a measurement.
{"formula": "GeSi", "space_group": "F-43m", "property": "point defect", "of": {"defect": "Mg on Si's site"}, "method": {"name": "r²SCAN supercell at one k-point, searched from several starting structures in PBEsol, corrected for its size, and set against HSE06's band edges, with the energies of the states that are stable or nearly so from a larger supercell of 128 atoms", "program": "VASP 6.6.1, with our DFT code for the band edges and the permittivity, and pydefect 0.10.1 for the correction", "known_error": "This sort of defect wasn't checked systematically, but donors' levels deeper than 0.1 eV were 0.4 eV from measured ones on average, and anion vacancies' 0.6 eV; formation energies were 0.5 eV off for Schottky and Frenkel pairs, nearly all in halides, and a like calculation of neutral oxygen vacancies was 0.8 eV off; those tests had no larger supercell."}, "notes": ["Each charge's spin was chosen at a k-point that splits degenerate levels, and in PBEsol unless another came close there, so a higher one may be the true one. This Mg has no valence electron left to give once the defect's charge is −2, so at 0 the further holes are on the host's atoms. Only the nearest neighbours are listed, so longer bonds may be left out."], "caution": "Some of these results are doubtful; see the notes after them.", "values": {"host_band_gap_eV": 1.1, "stable_charges": [0, -1, -2], "transition_levels": [{"charges": "0/-1", "above_valence_band_eV": 0.24, "below_conduction_band_eV": 0.86}, {"charges": "-1/-2", "above_valence_band_eV": 0.56, "below_conduction_band_eV": 0.54}], "formation_energy_with_fermi_level_at_valence_band_top_eV": {"0": 2.61, "-1": 2.85, "-2": 3.42}, "formation_energy_with_fermi_level_in_mid_gap_eV": 2.31, "growth_for_these_energies": {"favours_the_defect": "most", "chemical_potentials_from_elements_at_0_K_eV": {"Mg": -0.53, "Si": 0.0}, "in_equilibrium_with": ["the phases into which the crystal would decompose, in its place", "elemental Ge", "elemental Si", "solid Mg₂Ge from the Materials Project"]}, "unpaired_electrons": {"0": null, "-1": 1, "-2": 0}}, "structure": {"cell": {"a": 5.545}, "sites": [["Ge", "4a", 0, 0, 0], ["Si", "4c", 0.25, 0.25, 0.25]], "relaxed_in": "r²SCAN", "starting_structure": "a calculated one from the Materials Project"}, "ground_state": {"method": "r²SCAN", "program": "our DFT code", "energy_above_hull_meV_per_atom": 13, "magnetic_order": "none"}, "notes_on_the_results": {"notes": ["Charges from +2 to −2 were calculated, in a supercell of 54 atoms whose images lie 11.8 Å apart. There, at one mean-value k-point, away from Γ, VASP relaxed 16 defect structures with PBEsol, and then, with r²SCAN, the best at each charge that the defect held. A relaxation stops, often at its first step in the second functional, once it is predicted to gain under 4 meV more in the first or 8 meV in the second, and that gain is counted. One that runs out of steps may have up to 50 meV left. The size correction (after Kumagai and Oba) uses a static permittivity of 13.0.", "Aligned by the mean electrostatic potential, HSE06's valence-band top lies 0.20 eV below r²SCAN's, and its conduction-band bottom 0.13 eV above r²SCAN's, whose gap is 0.78 eV with the supercell's settings. Unless it is said below, a deep level stays put while those edges move, so its depth changes by that edge's shift.", "With r²SCAN, VASP also relaxed the states that are stable or nearly so in a larger supercell, of 128 atoms whose images lie 15.7 Å apart, and corrected them likewise. That changed their energies by +0.08 eV at +1, +0.12 eV at 0, +0.02 eV at −1 and −0.11 eV at −2. The results include those changes, while the structures, the relaxation that follows a capture and any other state's energy are the first cell's. Counting from the valence-band top, the first cell alone gave (0/−1) at 0.34 eV; (−1/−2) at 0.70 eV. A still larger cell might move (−1/−2) by up to as much again, either way.", "At a charge of 0 and −1 the hole has a wide orbital made of the band's own states, so that hole's energy is counted from the valence-band top, and moves with it from r²SCAN to HSE06.", "At a charge of −2, it has 4 Ge at 2.46 Å, where Si had 4 Ge at 2.40 Å. At a charge of −1, with one unpaired electron and 43% of the atoms' spin on two Ge, it has 4 Ge at 2.47 to 2.51 Å, where Si had 4 Ge at 2.40 Å. At a charge of 0, it has 4 Ge at 2.48 to 2.58 Å, where Si had 4 Ge at 2.40 Å.", "These energies put the crystal 13 meV per atom above its competing phases of other formulas, which is within the functional's error, so it is taken as level with them, which narrows the chemical potentials' range or fixes them.", "The following capture's numbers are only for information, and aren't settled, since a carrier has a wide orbital, which so small a cell confines. At a charge of −2 the defect can capture a hole from the valence-band top, which frees 0.56 eV. The atoms then move, by 1.9 amu^½ Å in mass-weighted distance, and give 0.11 eV to phonons, so the emission peaks at 0.45 eV. By the forces that set off that motion, the phonons' mean energy is 36 meV, and so the Huang–Rhys factor is 3.2. That makes the band 0.15 eV wide at half its height in the cold, and 0.19 eV at 300 K. The two states' parabolas cross 0.44 eV up, which is the classical barrier to capture without light. Any error in HSE06's gap passes into these energies.", "The spin isn't settled, since in the first supercell, with two unpaired electrons the charge of 0 lies only about 0.01 eV higher than with none.", "These numbers aren't settled, and are only for information. With the Fermi level at the valence-band top, the formation energy came out at 2.71 eV at a charge of +1.", "With the Fermi level at the valence-band top, the formation energy is 3.10 eV at a charge of +2. By these runs that charge is never stable, and in a larger cell the defect may not keep it.", "Another form of this crystal is 5 meV per atom lower, so this one may be unstable to a distortion that this supercell can't hold.", "The functionals r²SCAN, HSE06 and DD-RSH-CAM agree that this defect can turn negative (an acceptor level), and that it is stable at a charge of 0, −1 and −2. A level counts here however deep it is, and needn't dope the crystal. Further charges may be stable in HSE06 and DD-RSH-CAM. The one level that can be compared is (−1/−2): r²SCAN, HSE06 and DD-RSH-CAM put it 51%, 70% and 77% of the way up their gaps, and differ by 26% of the gap. Levels that aren't settled in HSE06 or DD-RSH-CAM are left out of this comparison, and the functionals may differ more on those. These results aren't independent: each hybrid starts from r²SCAN's structures and spins and tries no other charge, and r²SCAN takes HSE06's band edges.", "Across a series of dopants on Si's site in this crystal, r²SCAN, HSE06 and DD-RSH-CAM mostly agree on the trend of the levels that all three give as values. Among 7 dopants, 18 pairs of those levels have the same charges and lie at least 5% of the gap apart in some functional, and all three put 15 of these pairs in the same order. That leaves out any level that one of them doesn't settle, on which they may agree less. On whether a dopant can turn positive, negative, both or neither anywhere in the gap, they agree for 11 of the 14 whose stable charges all three give.", "The remaining notes are on the crystal's structure and ground state.", "At its size, the gap in r²SCAN is typically 20 to 40% too narrow, by our tests, and can be under half the real one."]}, "run_times": {"this_property": ["Our DFT code, r²SCAN single point (2 atoms, 6×6×6 k-mesh): 2 s on 4 vCPUs (AMD EPYC 9R05).", "Our DFT code, HSE06 single point with band energies (2 atoms, 7×7×7 k-mesh, bands at 3 k-points): 6 s on 16 vCPUs (AMD EPYC).", "Our DFT code, r²SCAN single point with band energies (2 atoms, 432 k-points, bands at 4 k-points): 3 s on 4 vCPUs (Intel Xeon 6975P-C).", "Our DFT code, r²SCAN DFPT Γ-point phonons, permittivity and Born charges with their ground state (2 atoms, 7×7×7 k-mesh, 10×10×10 k-mesh for the density and further k-points of its own for the field's response): 12 s on 4 vCPUs (Intel Xeon 6975P-C).", "pydefect, finite-size charge corrections, 21 runs: 1 to 3 s each on 4 vCPUs, summing to 48 s.", "Its runs, timed or not, include those on the perfect crystal, and any on an element, but not those behind its hull of competing phases."]}}